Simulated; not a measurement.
{"formula": "Ba3O(CO4)", "space_group": "I4/mcm", "property": "Bader charges", "method": {"name": "r²SCAN, with Bader's analysis of the density", "program": "our DFT code", "known_error": "In our tests on over 100 crystals, our DFT code's and VASP's mean charges of an element differed by 0.01 e in the median, and by about 0.3 e at most, in perchlorates, where our DFT code's match a calculation with all the electrons."}, "notes": ["Sites are numbered by element in the order of the structure's list, and are given only where an element's atoms differ by 0.05 e or more.", "A Bader charge is not an oxidation state: in a salt it's usually smaller, and in an alloy it also counts how the atoms share the space.", "Our own script averages the atoms' charges, and gives any maximum of the density on a bond between two like atoms of a non-metal or metalloid to those atoms.", "The remaining notes are on the crystal's structure and ground state.", "The gap in r²SCAN is typically 20 to 30% too narrow, by our tests."], "values": {"mean_charges_e": {"Ba": 1.55, "C": 2.03, "O": -1.34}, "charges_of_unlike_sites_e": {"O1": -1.47, "O2": -1.3}, "mean_basin_volumes_Å3": {"Ba": 22.6, "C": 2.6, "O": 13.7}}, "structure": {"cell": {"a": 7.259, "c": 10.525}, "sites": [["Ba", "4a", 0, 0, 0.25], ["Ba", "8h", 0.1813, 0.6813, 0], ["C", "4b", 0, 0.5, 0.25], ["O", "4c", 0, 0, 0], ["O", "16l", 0.1122, 0.6122, 0.3282]], "relaxed_in": "r²SCAN", "starting_structure": "a calculated one from the Alexandria database"}, "ground_state": {"method": "r²SCAN", "program": "our DFT code", "energy_above_hull_meV_per_atom": 57, "magnetic_order": "none"}, "run_times": {"this_property": ["Our DFT code, r²SCAN single point with Bader charges (18 atoms, 5×5×5 k-mesh): 22 s on 4 vCPUs (AMD EPYC)."]}}